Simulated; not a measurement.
{"defect": "interstitial O", "place": "2.0 Å into the amorphous SiO₂ from interface 1, amorphous La₂O₃ under amorphous SiO₂", "stack": "amorphous La₂O₃ on amorphous SiO₂", "series": ["interstitial O in a stack of amorphous La₂O₃ on amorphous SiO₂, by its depth at interface 1, amorphous La₂O₃ under amorphous SiO₂"], "model": "The clean cell has 195 atoms and is 11.0 × 11.0 Å in the plane. It repeats 13 Å of amorphous La₂O₃ and 13 Å of amorphous SiO₂, with no vacuum. The periodic stack has 13 Å of amorphous La₂O₃ and 13 Å of amorphous SiO₂, with two abrupt interfaces and no hydrogen. Both glasses were melted and quenched together, with walls to keep their cations from mixing, on the learned potential NEP89, and then annealed on the learned potential PET-MAD, while a restraint kept the layers from polarising along the normal. This one was chosen from 8 that r²SCAN relaxed, by their energies, gaps, built-in fields and odd coordinations. r²SCAN aged it by keeping whichever of 280 local disturbances lowered it, and relaxed its atoms and its period at a fixed area. It is one model of many possible local structures.", "method": "Plane-wave PAW DFT in our DFT code, with waves that fade out about a cutoff of 510 eV and end at 561, the one k-point (¼, ¼, ¼) and 0.01 eV of Gaussian smearing. The meta-GGA r²SCAN and the screened hybrid HSE06 each relaxed all the atoms, at a fixed lattice. The learned potential PET-MAD, which knows no charge, relaxed 107 starts near this site and proposed 27 forms. Rough neutral single points, and then the relaxed states' orbitals, suggested which charges could be stable with the Fermi level between about -1.6 and 5.4 eV on HSE06's scale below. No charge past ±4 was tried, nor past ±2 in a cell that differs from the clean one only by an O atom or an added H. r²SCAN relaxed the likeliest forms, and some that were built by rule, with the charge +2, +1, 0, −1 or −2. In each charge that it held, it also relaxed any new form among the lowest two that another learned potential found from those forms and 32 or more distortions. That search had two rounds, whose starts and forms are counted together, repeats included. The second had more and other distortions, and handed up to twice as many forms to r²SCAN. HSE06 relaxed the lowest of them and further starts, with the charge 0, −1 or −2. Each charge's lowest state was then solved again, in every functional, with a free spin and a search for lower electronic states. A charge counts only if it stays at the defect. Its periodic images are removed by this study's own solution of Komsa and Pasquarello's model, with a Gaussian charge and a fitted dipole between layers of calculated permittivity, lined up at the far atoms. As a check, HSE06 relaxed each state again in a cell of twice the area, without that search. A layer's band edges are calculated apart, in the same functional on a k-mesh, and lined up by the potential at its inner atoms. They are the bulk material's, and lack a thin layer's confinement, though a monolayer's are those of the lone sheet. A crystal's have r²SCAN's shift from spin–orbit coupling, which nothing else has, and a glass's lie in the tails of its bands. No energy has vibrations or temperature.", "known_errors": "Against 10 measured levels of dangling bonds at Si and SiC under SiO₂, HSE06 was 0.58 eV off on average (28% of the gap). That failed our check, as it did no better between like cases than predicting no change. On Si its +1/0 levels were on average 0.31 eV too low (28%), and its 0/−1 levels 0.13 eV too high (12%). On SiC those of a C adatom over a second-layer C, which may not be the measured centre, were 2.01 eV too high (62%). Against 46 measured levels of main-group defects in bulk crystals, placed in the middle of such stacks' channels, HSE06 gave a value for 43, and was 0.13 eV off on average (7% of the gap). That missed our marks, but beat predicting no change between like cases. Against 24 measured levels of transition metals placed likewise, HSE06 was 0.18 eV off on average (13% of the gap). That passed our check. Against 9 measured levels in insulators, which are less surely assigned, HSE06 gave a value for 7, and was 0.54 eV off on average (8% of the insulator's calculated gap), mostly too low. That missed our marks, but beat predicting no change between like cases. Against 36 measured valence offsets at insulators, HSE06 was 0.73 eV off on average (36% of their size), mostly too low. That missed our marks, but beat predicting no change between like cases. HSE06's isotropic hyperfine couplings were a median of 22% from 9 measured ones. That missed our marks, but beat predicting no change between like cases. A 4×4 k-mesh moved r²SCAN's formation energies of seven defects by up to 0.03 eV (about 1%) in a stack on Si that is 12 Å wide, and a Si vacancy's by 0.18 eV (about 5%) in one of 11 Å. The search for forms had one round unless the method says two, and it can miss a lower one, above all in a glass. After one round, a harder search put some charge over 0.1 eV lower in r²SCAN in 18 of 70 random defects, by 0.55 eV on average (19% of those formation energies) and up to 1.3. After two, a third round did so in 8 of 50 others, by 0.47 eV on average (23% of those formation energies) and up to 1.0. A state with fewer than two unpaired electrons had our DFT code's light search for lower electronic states, and its standard one lowered none of 180 such states. In 139 defects, VASP's r²SCAN levels on the same structures differed by 0.02 eV on average (0.8% of the first layer's HSE06 gap).", "notes": ["In HSE06 these atoms have left their sites in the clean stack, by up to 1.7 Å: in charge −2, O46 and O60. The energies and levels of such a charge include that rearrangement.", "In charge 0 the atoms ended in different forms in HSE06 and r²SCAN, so part of their difference is one of structure.", "In HSE06's charge −1 the added atom has displaced one of the stack's own, which leaves O64 as the interstitial. ", "In HSE06's charge 0 the atoms that have moved or rebonded reach nearly or right across the cell, so that form may need its own periodic images. ", "The defect may have further levels in its own layer's wider gap, since a charge whose orbital lies in the bands of amorphous La₂O₃ can't be kept on it here.", "In charge −1 it lies 0.5 Å into the amorphous La₂O₃ from interface 1, amorphous La₂O₃ under amorphous SiO₂."], "conventions": "Edges, levels and orbitals count from each functional's own valence edge of amorphous La₂O₃, where that layer comes nearest to the defect. A formation energy has the Fermi level there, and exchanges atoms with O₂ molecules. Atoms keep their numbers in the clean stack. The near atoms' places count from the defect's centre, with z across the layers. Each is at its periodic image nearest that, so a bond may cross the cell's edge. An IAO charge is an atom's charge in our DFT code's intrinsic atomic orbitals. A distortion includes any shift of whole layers against each other, which so small a cell can exaggerate.", "band_edges_eV": {"HSE06": {"amorphous La₂O₃": {"valence": 0.0, "conduction": 4.72}, "amorphous SiO₂": {"valence": -2.03, "conduction": 5.44}}, "HISS": {"amorphous La₂O₃": {"valence": 0.0, "conduction": 5.35}, "amorphous SiO₂": {"valence": -2.31, "conduction": 6.23}}, "TASK": {"amorphous La₂O₃": {"valence": 0.0, "conduction": 4.85}, "amorphous SiO₂": {"valence": -2.09, "conduction": 6.4}}, "r²SCAN": {"amorphous La₂O₃": {"valence": 0.0, "conduction": 3.73}, "amorphous SiO₂": {"valence": -1.84, "conduction": 4.52}}}, "lowest held charges as the Fermi level rises through the gap of amorphous La₂O₃": {"HSE06": ["0", "−2"], "HISS": ["0", "−2"], "TASK": ["−2"], "r²SCAN": ["0", "−2"]}, "charge_transition_levels": [{"charges": "0/−1", "eV": {"HSE06": 1.86, "HISS": 2.39, "TASK": 1.06, "r²SCAN": 1.03}, "against amorphous La₂O₃": {"in the gap": ["HSE06", "HISS", "TASK", "r²SCAN"]}, "in_HSE06": {"both_charges_can_be_the_lowest": false, "mass_weighted_distortion_angstrom_root_u": 16.9, "note": "The two charges differ in their bonds, so the distortion and any relaxation energy include that rebonding, which may have a barrier.", "note_on_the_distortion": "Its largest move is O89's, about 6 Å from the defect, and may be a rearrangement of the stack's own. The atoms within 5 Å of the defect give 6.9 Å√u.", "from the edges of amorphous La₂O₃, eV": {"over_valence": 1.86, "under_conduction": 2.87}, "from the edges of amorphous SiO₂, eV": {"over_valence": 3.89, "under_conduction": 3.59}}}, {"charges": "0/−2", "eV": {"HSE06": 0.95, "HISS": 1.36, "TASK": -0.02, "r²SCAN": 0.23}, "against amorphous La₂O₃": {"in the gap": ["HSE06", "HISS", "r²SCAN"], "under the valence edge": ["TASK"]}, "in_HSE06": {"both_charges_can_be_the_lowest": true, "mass_weighted_distortion_angstrom_root_u": 27.2, "note": "The two charges differ in their bonds, so the distortion and any relaxation energy include that rebonding, which may have a barrier.", "from the edges of amorphous La₂O₃, eV": {"over_valence": 0.95, "under_conduction": 3.77}, "from the edges of amorphous SiO₂, eV": {"over_valence": 2.98, "under_conduction": 4.49}}}, {"charges": "−1/−2", "eV": {"HSE06": 0.04, "HISS": 0.34, "TASK": -1.09, "r²SCAN": -0.58}, "against amorphous La₂O₃": {"in the gap": ["HSE06", "HISS"], "under the valence edge": ["TASK", "r²SCAN"]}, "in_HSE06": {"both_charges_can_be_the_lowest": false, "mass_weighted_distortion_angstrom_root_u": 23.5, "note": "The two charges differ in their bonds, so the distortion and any relaxation energy include that rebonding, which may have a barrier.", "from the edges of amorphous La₂O₃, eV": {"over_valence": 0.04, "under_conduction": 4.68}, "from the edges of amorphous SiO₂, eV": {"over_valence": 2.08, "under_conduction": 5.4}, "at the fixed atoms of charge −1": {"vertical_level_eV": 3.97, "relaxation_energy_eV": 3.93}, "eV in a cell of twice the area": 0.17}}], "U = E(q+1) + E(q−1) − 2E(q), in eV, by q": {"−1": {"HSE06": -1.81, "HISS": -2.05, "TASK": -2.16, "r²SCAN": -1.61}}, "charge_states": [{"charge": "0", "formation_energy_eV": {"HSE06": 1.33, "HISS": 1.3, "r²SCAN": 1.12}, "in_HSE06": {"net_spin_moment_mu_B": 0, "atoms": [{"atom": "O196", "bonds_angstrom": {"O183": 1.444, "Si102": 1.676, "La5": 3.038}, "bond_angles_degrees": [104.2, 104.5, 114.3], "iao_charge": -0.48}, {"atom": "La17", "bonds_angstrom": {"O146": 2.297, "O190": 2.301, "O153": 2.381, "O48": 2.491, "O89": 2.616, "O54": 2.766}, "iao_charge": 1.12, "iao_charge_in_the_clean_stack": 1.1}, {"atom": "O142", "bonds_angstrom": {"La31": 2.319, "La24": 2.34, "La27": 2.425}, "bond_angles_degrees": [101.6, 114.3, 128.1], "iao_charge": -0.72, "iao_charge_in_the_clean_stack": -0.74}, {"atom": "La24", "bonds_angstrom": {"O142": 2.34, "O48": 2.349, "O131": 2.361, "O45": 2.417, "O181": 2.761, "O187": 2.789}, "iao_charge": 1.18, "iao_charge_in_the_clean_stack": 1.19}, {"atom": "O62", "bonds_angstrom": {"La15": 2.401, "La34": 2.424, "La12": 2.471}, "bond_angles_degrees": [100.6, 108.0, 134.1], "iao_charge": -0.79, "iao_charge_in_the_clean_stack": -0.8}, {"atom": "La34", "bonds_angstrom": {"O89": 2.328, "O190": 2.342, "O62": 2.424, "O63": 2.52, "O45": 2.586, "O126": 2.603}, "iao_charge": 1.14, "iao_charge_in_the_clean_stack": 1.2}, {"atom": "O64", "bonds_angstrom": {"Si107": 1.591, "La1": 2.387, "La25": 2.445}, "bond_angles_degrees": [106.6, 118.0, 127.4], "iao_charge": -0.85, "iao_charge_in_the_clean_stack": -0.87}, {"atom": "Si102", "bonds_angstrom": {"O63": 1.585, "O46": 1.617, "O38": 1.621, "O196": 1.676}, "bond_angles_degrees": [99.1, 108.2, 109.0, 112.3, 113.4, 114.5], "iao_charge": 1.78, "iao_charge_in_the_clean_stack": 1.77}], "new_bonds_angstrom": {"La5–O196": 3.04, "La7–O166": 2.99, "La8–O81": 3.01, "La17–O89": 2.62, "La19–O168": 2.62, "La25–O64": 2.44, "La34–O62": 2.42, "Si102–O196": 1.68, "O183–O196": 1.44}, "broken_bonds_angstrom": {"La17–O142": 3.17, "La24–O62": 3.5, "La34–O64": 4.21, "Si102–O183": 2.47}, "largest_move_of_a_host_atom_angstrom": {"within 5 Å": 1.4, "beyond": 0.82}, "included_correction_for_periodic_images_eV": 0.0, "near_atoms_angstrom": {"O196": [0.0, 0.0, 0.0], "O183": [-1.33, -0.33, 0.46], "Si102": [0.55, -1.41, -0.71], "O38": [2.01, -0.9, -1.2], "Si125": [-2.5, 0.4, -0.49], "O63": [-0.38, -1.9, -1.9], "O46": [0.77, -2.64, 0.32], "O186": [-1.96, 1.03, -1.86], "La5": [0.06, 2.05, -2.24], "Si107": [3.26, 0.13, -1.33], "O180": [2.71, 1.65, -1.56], "O165": [-3.16, 1.65, 0.36], "O140": [-3.54, -0.73, -0.95], "O190": [0.8, 0.51, -3.67], "O77": [-0.98, 2.42, 2.85], "O185": [4.18, 0.18, 0.01], "Si124": [0.33, -4.12, 0.77], "La15": [-2.69, -2.65, -2.32], "La34": [0.6, -1.76, -4.21], "O64": [4.2, -0.37, -2.52], "O181": [-0.09, 4.59, -1.84], "O54": [2.07, 3.33, -3.42], "O48": [-0.78, 2.87, -4.27], "O62": [-1.7, -2.46, -4.5], "La25": [-4.61, 0.68, -2.76], "O45": [1.14, -4.27, -3.89], "La17": [1.1, 1.82, -5.53], "O187": [-2.31, -5.12, -2.34], "La1": [4.4, -2.58, -3.38], "O89": [0.79, -0.67, -6.26], "O126": [2.97, -2.3, -5.15], "La24": [-0.64, 5.21, -4.47], "La12": [-3.61, -1.58, -5.8], "O146": [3.1, 1.58, -6.63], "O153": [-0.4, 2.27, -7.33], "O142": [0.95, 4.93, -6.16], "O131": [-2.0, 4.64, -6.31], "La31": [2.84, -4.76, -5.92], "La27": [-0.46, 4.68, -8.12]}}, "higher_forms_without_the_electronic_search": {"r²SCAN": [{"eV_higher": 0.06, "net_spin_moment_mu_B": 0, "new_bonds_angstrom": {"La5–O196": 3.04, "La7–O166": 2.95, "La17–O89": 2.71, "La25–O64": 2.46, "Si102–O196": 1.68, "O183–O196": 1.48}, "broken_bonds_angstrom": {"La24–O62": 3.41, "La34–O64": 4.13, "Si102–O183": 2.45}}, {"eV_higher": 0.13, "net_spin_moment_mu_B": 0, "new_bonds_angstrom": {"La5–O196": 2.8, "La17–O89": 2.74, "La25–O64": 2.57, "Si125–O196": 1.7, "O183–O196": 1.47}, "broken_bonds_angstrom": {"La24–O62": 3.38, "La34–O64": 4.02, "Si125–O183": 2.68}}, {"eV_higher": 0.22, "net_spin_moment_mu_B": 0, "new_bonds_angstrom": {"La5–O196": 2.94, "La7–O166": 2.85, "La25–O64": 2.42, "O38–O196": 1.48, "Si102–O196": 1.68}, "broken_bonds_angstrom": {"La34–O64": 4.25, "O38–Si102": 2.49}}, {"eV_higher": 0.27, "net_spin_moment_mu_B": 0, "new_bonds_angstrom": {"Si102–O196": 1.66, "O183–O196": 1.47}, "broken_bonds_angstrom": {"Si102–O183": 2.46}}, {"eV_higher": 0.69, "net_spin_moment_mu_B": 0, "new_bonds_angstrom": {"La5–O196": 2.79, "O38–O196": 1.48, "Si102–O196": 1.68}, "broken_bonds_angstrom": {"La34–O62": 3.41, "O38–Si102": 2.57}}, {"eV_higher": 1.26, "net_spin_moment_mu_B": 0, "new_bonds_angstrom": {"La5–O196": 2.48, "La7–O166": 3.02, "La17–O89": 2.69, "La25–O64": 2.64, "O183–O196": 1.5}, "broken_bonds_angstrom": {"La24–O62": 3.32, "La34–O64": 3.96}}, {"eV_higher": 1.66, "net_spin_moment_mu_B": 0, "new_bonds_angstrom": {"La5–O196": 2.54, "O38–O196": 1.51}}]}}, {"charge": "−1", "formation_energy_eV": {"HSE06": 3.18, "HISS": 3.69, "r²SCAN": 2.16}, "in_HSE06": {"net_spin_moment_mu_B": 1, "atoms": [{"atom": "O196", "bonds_angstrom": {"Si102": 1.667, "La5": 2.611}, "bond_angles_degrees": [112.6], "iao_charge": -0.59}, {"atom": "La16", "bonds_angstrom": {"O76": 2.276, "O195": 2.334, "O137": 2.443, "O55": 2.449, "O47": 2.467}, "iao_charge": 1.09, "iao_charge_in_the_clean_stack": 1.1}, {"atom": "O87", "bonds_angstrom": {"La35": 2.275, "La10": 2.323, "La32": 2.328}, "bond_angles_degrees": [107.4, 118.2, 128.6], "iao_charge": -0.69, "iao_charge_in_the_clean_stack": -0.69}, {"atom": "La34", "bonds_angstrom": {"O89": 2.242, "O63": 2.413, "O190": 2.442, "O45": 2.553, "O62": 2.704, "O126": 2.709, "O38": 2.867}, "iao_charge": 1.18, "iao_charge_in_the_clean_stack": 1.2}, {"atom": "O64", "bonds_angstrom": {"Si107": 1.603, "La1": 2.376, "La25": 2.419}, "bond_angles_degrees": [106.7, 120.5, 127.9], "iao_charge": -0.84, "iao_charge_in_the_clean_stack": -0.87}], "new_bonds_angstrom": {"La5–O196": 2.61, "La7–O166": 2.89, "La25–O64": 2.42, "La34–O38": 2.87, "La34–O62": 2.7, "Si102–O196": 1.67}, "broken_bonds_angstrom": {"La16–O87": 3.23, "La34–O64": 4.15}, "largest_move_of_a_host_atom_angstrom": {"within 5 Å": 1.45, "beyond": 0.36}, "hirshfeld_spins": {"O196": 0.66, "O183": 0.25}, "hyperfine_couplings_MHz": [{"atom": "O196", "isotope": "O-17", "isotropic": -53.8, "principal_values": [-285.5, 60.8, 63.4]}, {"atom": "O183", "isotope": "O-17", "isotropic": -51.4, "principal_values": [-145.7, -4.6, -4.0]}, {"atom": "Si102", "isotope": "Si-29", "isotropic": 39.6, "principal_values": [38.1, 40.1, 40.6]}, {"atom": "O38", "isotope": "O-17", "isotropic": -4.4, "principal_values": [-20.8, 3.7, 3.8]}], "localised_orbitals": [{"eV": 3.13, "spin": "down", "filling": 0.0, "share_on_the_near_atoms": 0.97, "largest_shares": {"O196": 0.62, "O183": 0.24}}], "included_correction_for_periodic_images_eV": 0.07, "near_atoms_angstrom": {"O196": [0.52, 0.49, -0.31], "Si102": [0.23, -1.11, -0.69], "O183": [-1.26, -0.55, 0.18], "Si125": [-2.42, 0.35, -0.57], "O46": [0.63, -2.42, 0.25], "O38": [1.85, -1.01, -1.56], "O63": [-0.56, -1.69, -1.99], "O186": [-1.98, 1.05, -1.97], "La5": [0.04, 2.09, -2.32], "Si107": [3.11, 0.01, -1.38], "O165": [-3.01, 1.63, 0.33], "O180": [2.69, 1.59, -1.64], "O140": [-3.59, -0.67, -1.02], "O185": [3.82, -0.03, 0.07], "O77": [-0.97, 2.45, 2.82], "Si124": [0.29, -3.9, 0.75], "O190": [0.65, 0.74, -4.09], "La34": [0.66, -1.7, -4.07], "O64": [4.24, -0.38, -2.45], "La25": [-4.6, 0.67, -2.77], "O62": [-1.77, -2.82, -4.45], "O45": [1.17, -4.19, -3.82], "La1": [4.44, -2.61, -3.25], "O126": [3.13, -2.25, -5.03], "O89": [0.8, -1.78, -6.31], "O47": [-0.21, -4.16, -8.95], "O195": [-1.64, -1.71, -10.12], "La35": [2.04, -4.34, -9.96], "O55": [-3.05, 5.35, -9.29], "La10": [1.17, -0.78, -11.41], "La16": [-1.96, -3.95, -10.67], "O87": [1.03, -3.09, -11.57], "O137": [-3.52, -3.24, -12.42], "La32": [0.87, -4.41, 12.55], "O76": [-1.04, -5.24, -12.31]}}, "change of HSE06's formation energy in a cell of twice the area, eV": 0.02, "higher_forms_without_the_electronic_search": {"r²SCAN": [{"eV_higher": 0.37, "net_spin_moment_mu_B": 1, "new_bonds_angstrom": {"La5–O196": 2.83, "La8–O81": 3.01, "La17–O89": 2.68, "La25–O64": 2.63, "La35–O178": 2.95, "Si103–O149": 1.81, "Si123–O196": 1.66}, "broken_bonds_angstrom": {"La8–O178": 3.28, "La24–O62": 3.44, "La34–O64": 4.08, "Si123–O149": 3.23}}]}}, {"charge": "−2", "formation_energy_eV": {"HSE06": 3.23, "HISS": 4.03, "r²SCAN": 1.58}, "in_HSE06": {"net_spin_moment_mu_B": 0, "atoms": [{"atom": "O196", "bonds_angstrom": {"Si102": 1.622, "Si124": 1.643}, "bond_angles_degrees": [119.2], "iao_charge": -0.93}, {"atom": "La8", "bonds_angstrom": {"O132": 2.262, "O153": 2.286, "O66": 2.346, "O178": 2.483, "O168": 2.765, "O195": 3.147}, "iao_charge": 1.09, "iao_charge_in_the_clean_stack": 1.1}, {"atom": "O56", "bonds_angstrom": {"La10": 2.293, "La22": 2.363, "La30": 2.41}, "bond_angles_degrees": [103.6, 104.3, 122.9], "iao_charge": -0.72, "iao_charge_in_the_clean_stack": -0.73}, {"atom": "O46", "bonds_angstrom": {"Si124": 1.563, "La36": 2.291}, "bond_angles_degrees": [142.0], "iao_charge": -0.9, "iao_charge_in_the_clean_stack": -0.92}, {"atom": "Si102", "bonds_angstrom": {"O63": 1.604, "O196": 1.622, "O38": 1.626, "O183": 1.648}, "bond_angles_degrees": [100.8, 107.0, 108.3, 108.7, 114.6, 116.7], "iao_charge": 1.76, "iao_charge_in_the_clean_stack": 1.77}, {"atom": "O60", "bonds_angstrom": {"Si99": 1.566, "La36": 2.324}, "bond_angles_degrees": [128.7], "iao_charge": -0.9, "iao_charge_in_the_clean_stack": -0.89}, {"atom": "Si124", "bonds_angstrom": {"O46": 1.563, "O196": 1.643, "O148": 1.643, "O172": 1.668}, "bond_angles_degrees": [104.2, 107.3, 109.2, 109.5, 111.0, 115.3], "iao_charge": 1.76, "iao_charge_in_the_clean_stack": 1.82}], "new_bonds_angstrom": {"La5–O183": 2.87, "La15–O172": 2.9, "La36–O46": 2.29, "Si102–O196": 1.62, "Si124–O196": 1.64}, "broken_bonds_angstrom": {"La8–O56": 3.23, "O46–Si102": 3.02, "O60–Si124": 3.7}, "largest_move_of_a_host_atom_angstrom": {"within 5 Å": 1.53, "beyond": 1.68}, "included_correction_for_periodic_images_eV": 0.26, "near_atoms_angstrom": {"Si102": [0.0, -0.87, -0.49], "O183": [-0.8, 0.55, -0.24], "O38": [1.54, -0.37, -0.33], "O196": [-0.49, -1.9, 0.66], "O63": [-0.42, -1.44, -1.92], "Si125": [-2.33, 0.77, -0.76], "Si107": [2.81, 0.13, -1.2], "La5": [0.0, 2.48, -2.2], "O140": [-3.26, -0.51, -0.98], "O186": [-2.22, 1.47, -2.22], "O180": [2.67, 1.75, -1.44], "Si124": [-0.13, -3.5, 0.51], "O165": [-3.01, 1.85, 0.26], "O77": [-0.98, 2.35, 2.79], "O46": [1.14, -3.66, -0.39], "O190": [0.61, 0.98, -3.82], "O185": [4.21, -0.07, -0.35], "O172": [-1.43, -4.23, -0.24], "O148": [0.03, -4.02, 2.05], "O60": [1.79, 4.41, -0.1], "Si99": [2.39, 4.44, 1.34], "La36": [2.14, -5.11, -1.86], "O153": [-0.58, 2.4, -7.06], "O168": [-2.41, -0.38, -7.25], "La8": [-0.8, 1.11, -8.94], "O178": [0.93, -0.66, -8.98], "O195": [-1.75, -1.7, -9.99], "O132": [-2.88, 1.2, -9.82], "O66": [-1.0, 3.21, -9.97], "La10": [1.14, -0.76, -11.45], "La30": [-0.69, 0.34, 11.55], "La22": [-2.93, -0.38, -11.56], "O56": [-0.75, 0.37, -12.08]}}, "change of HSE06's formation energy in a cell of twice the area, eV": 0.15, "higher_forms_without_the_electronic_search": {"HSE06": [{"eV_higher": 0.11, "net_spin_moment_mu_B": 0, "new_bonds_angstrom": {"La5–O183": 2.72, "La15–O172": 2.88, "La25–O64": 2.67, "La34–O62": 2.61, "La36–O46": 2.26, "Si102–O196": 1.62, "Si124–O196": 1.65}, "broken_bonds_angstrom": {"La8–O56": 3.3, "La34–O64": 3.84, "La36–O70": 3.36, "O46–Si102": 3.04, "O60–Si124": 3.72}}], "r²SCAN": [{"eV_higher": 0.1, "net_spin_moment_mu_B": 0, "new_bonds_angstrom": {"La5–O183": 2.73, "La15–O172": 2.87, "La25–O64": 2.73, "La36–O46": 2.27, "Si102–O196": 1.63, "Si124–O196": 1.65}, "broken_bonds_angstrom": {"La1–O84": 3.21, "La8–O56": 3.31, "La19–O168": 3.32, "La34–O64": 3.7, "La36–O70": 3.35, "O46–Si102": 3.05, "O60–Si124": 3.73}}, {"eV_higher": 0.46, "net_spin_moment_mu_B": 0, "new_bonds_angstrom": {"La1–O38": 2.38, "La5–O196": 2.73, "La7–O166": 2.81, "La25–O64": 2.23, "La31–O89": 2.95, "La34–O38": 2.41, "Si102–O196": 1.61, "Si107–O196": 1.84}, "broken_bonds_angstrom": {"La34–O64": 4.49, "O38–Si102": 2.95}}, {"eV_higher": 1.12, "net_spin_moment_mu_B": 0, "new_bonds_angstrom": {"La5–O140": 2.47, "La5–O196": 3.01, "La7–O166": 2.83, "La11–O74": 2.62, "La12–O186": 2.79, "La13–O184": 2.8, "La15–O183": 2.58, "La19–O186": 2.31, "La25–O64": 2.73, "La31–O89": 3.05, "Si102–O196": 1.66, "Si125–O196": 1.71}, "broken_bonds_angstrom": {"La5–O54": 3.86, "La5–O180": 3.86, "La5–O181": 3.53, "La12–O88": 3.29, "La16–O87": 3.34, "La20–O73": 3.44, "La22–O137": 3.22, "La27–O55": 3.28, "La34–O64": 4.11, "Si102–O183": 3.24, "Si125–O186": 4.15}}, {"eV_higher": 1.18, "net_spin_moment_mu_B": 0, "new_bonds_angstrom": {"La5–O196": 2.38, "La17–O89": 2.73, "La25–O64": 2.67, "La35–O178": 2.88, "Si103–O149": 1.81, "Si123–O196": 1.59}, "broken_bonds_angstrom": {"La8–O178": 3.4, "La24–O62": 3.46, "La27–O55": 3.35, "La34–O64": 4.0, "Si123–O149": 3.37}}]}}], "to_add_to_HSE06's_formation_energies_eV": {"with O from amorphous SiO₂ that is in equilibrium with the element Si": 4.29}, "charges_tried_and_not_held": {"r²SCAN": {"+2": "the charge or a change of bonds went elsewhere in the stack", "+1": "the charge or a change of bonds went elsewhere in the stack"}}, "agreement_of_the_functionals": {"formation_energies_of_one_sign": "3 of 3"}, "run_times": ["r²SCAN relaxation in our DFT code, 15 runs (195 to 196 atoms): 94 to 1,784 s each on 16 vCPUs (AMD EPYC, AMD EPYC 9755, Intel Xeon, Intel Xeon 6975P-C, Intel Xeon Platinum 8488C).", "search of the defect's forms with the learned potential PET-MAD, 2 runs (196 atoms): 366 to 761 s each on 16 vCPUs (AMD EPYC).", "r²SCAN single point with a search for lower states in our DFT code (195 atoms): 114 s on 16 vCPUs (AMD EPYC).", "r²SCAN rough single points on the proposed forms in our DFT code, 8 runs (196 atoms): 39 to 184 s each on 16 vCPUs (AMD EPYC, AMD EPYC 9755, Intel Xeon 6975P-C).", "relaxations with a learned potential, and not DFT, 6 runs (196 atoms): 5 to 14 s each on one shared H100.", "r²SCAN relaxation in our DFT code, 10 runs (196 atoms): 13 to 24 s each on one H100.", "r²SCAN single point with a search for lower states in our DFT code, 4 runs (196 atoms): 12 to 13 s each on one H100.", "HSE06 relaxation in our DFT code (195 atoms): 438 s on 16 vCPUs (AMD EPYC).", "HSE06 single point with a search for lower states in our DFT code (195 atoms): 28 s on one H200.", "HSE06 relaxation in our DFT code, 9 runs (196 to 391 atoms): 18 to 104 s each on one H100.", "HSE06 single point with a search for lower states in our DFT code, 4 runs (196 atoms): 30 to 34 s each on one H100.", "HISS single point with a search for lower states in our DFT code, 3 runs (196 atoms): 43 to 48 s each on one H100.", "HISS single point with a search for lower states in our DFT code (195 atoms): 43 s on one H200.", "TASK single point with a search for lower states in our DFT code, 3 runs (196 atoms): 12 to 13 s each on one H100.", "TASK single point with a search for lower states in our DFT code (195 atoms): 116 s on 16 vCPUs (AMD EPYC)."]}